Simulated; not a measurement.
{"formula": "Rb2HgSnTe4", "space_group": "I-42m", "property": "Mössbauer parameters", "of": {"nucleus": "119Sn"}, "method": {"name": "r²SCAN+rVV10", "program": "dft", "known_error": "In our tests its isomer shifts missed 27 measured ones by 0.12 mm/s on average, and its splittings were typically a quarter off, and too large for tin(II)."}, "notes": ["The parameters are for atoms at rest. Velocities are for the γ ray of 23.87 keV. The splitting has the sign of eQVzz, for the excited level's tabulated quadrupole moment Q of −132 mb (Stone, IAEA, INDC(NDS)-0833, 2021).", "The isomer shift is against CaSnO₃ or SnO₂, from the density at the nucleus by a straight line that is fitted to the measured shifts of 27 sites. How well it ranks similar crystals hasn't been tested.", "Spin–orbit coupling is left out, which can move the gradients at and beside Hg, Sn and Te. In our tests it moved some heavy elements' by next to nothing, and Bi's in Bi₂Se₃ by over half.", "The remaining notes are on the crystal's structure and ground state.", "Without spin–orbit coupling, a narrow gap in r²SCAN+rVV10 of a compound of Sb, Te, Hg or Tl can be too wide as well as too narrow.", "With spin–orbit coupling a gap in r²SCAN+rVV10 is usually too narrow, so it needn't be nearer the real one than the gap without."], "structure": {"cell": {"a": 8.789, "c": 7.418}, "sites": [["Rb", "4c", 0, 0.5, 0], ["Hg", "2a", 0, 0, 0], ["Sn", "2b", 0, 0, 0.5], ["Te", "8i", 0.1726, 0.1726, 0.2615]], "relaxed_in": "r²SCAN+rVV10", "starting_structure": "a measured one from the Crystallography Open Database"}, "values": {"sites": {"Sn": {"isomer_shift_mm_per_s": 1.84, "quadrupole_splitting_mm_per_s": 0.12, "Vzz_1e21_V_per_m2": -1.48, "asymmetry": 0, "Vzz_axis": "along c"}}}, "ground_state": {"method": "r²SCAN+rVV10", "program": "dft", "energy_above_hull_meV_per_atom": 0, "magnetic_order": "none"}, "notes_on_the_results": {"notes": ["By Löwdin's projections, Sn's valence shell holds 1.38 s and 2.27 p electrons, of which the p orbital along the axis of Vzz holds 0.76 electrons, and the two across it 0.76 each on average. These counts move charge from anions to cations, so they compare only between sites with like neighbours, and to about 0.03 electron. In our tests an imbalance of under 0.2 electron followed the gradient poorly. In a few test crystals an s electron was worth about +3.6 mm/s of shift, and a p electron −0.4."]}, "run_times": {"this_property": ["r²SCAN+rVV10 single point with electric field gradients (8 atoms, 5×5×5 k-mesh): 16 s on 4 vCPUs (AMD EPYC).", "r²SCAN+rVV10 single point (8 atoms, 5×5×5 k-mesh): 25 s on 4 vCPUs (AMD EPYC).", "Together these used 2.7 vCPU-minutes."]}}